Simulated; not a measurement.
{"title": "Ligand swap with a co-reactant, on α-cristobalite SiO₂(101) with 4.9 single silanols per nm²: first TaCl₅ binds at O–H and loses Cl as HCl; and in this step ZnEt₂ swaps Et for the grafted group's Cl", "sort": "ligand swap with a co-reactant", "process": "Steps of this sort occur in a co-reactant's half-cycle of atomic layer deposition. These molecules and this surface are one of many combinations that were calculated for comparison, and need not be a working process.", "equation": "O–TaCl₄* + ZnEt₂ → O–TaEtCl₃* + ZnEtCl", "notation": "A star marks what is bound to the surface. The atoms before a grafted atom count the surface's hydrogens that its ligands have taken, and it may be bonded to more. Et is ethyl.", "surface": "α-cristobalite SiO₂(101) with 4.9 single silanols per nm², carrying the product of O–H* + TaCl₅ → O–TaCl₄* + HCl. Its Ta atom is bonded to one O and one OH of the face's own", "molecules": ["TaCl₅, tantalum pentachloride", "ZnEt₂, diethylzinc (DEZ)"], "series": [{"series": "on α-cristobalite SiO₂(101) with 4.9 single silanols per nm²: first MCl₅ binds at O–H and loses Cl as HCl; and in this step ZnEt₂ swaps Et for the grafted group's Cl", "what_changes": "the central atom M", "here": "Ta"}, {"series": "on α-cristobalite SiO₂(101) with 4.9 single silanols per nm²: first TaL₅ binds at O–H and loses L as HL; and in this step ZnEt₂ swaps Et for the grafted group's L", "what_changes": "the ligand L", "here": "Cl"}, {"series": "on α-cristobalite SiO₂(101) with 4.9 single silanols per nm²: first TaCl₅ binds at O–H and loses Cl as HCl; and in this step a molecule swaps Et for the grafted group's Cl", "what_changes": "the molecule", "here": "ZnEt₂"}], "method": {"slab": "The slab was cut from the bulk crystal, with two sheets of tetrahedra. Its lowest layers are held at the bulk's places, and their cut bonds are capped with H. Its top was annealed with the learned potential PET-MAD-S 1.6, and r²SCAN+rVV10 then chose among several forms. The cell has r²SCAN+rVV10's own lattice constants. For this record DFT relaxed all but the 40 held atoms of the slab's 116 (TaSi₃₂H₁₅O₆₄Cl₄), in a periodic cell of 12.86 by 12.86 Å at 99° (1.63 nm²) that is 27.5 Å high.", "dft": "Plane-wave PAW DFT in our DFT code, with a cutoff of 540 eV (around which the plane waves fade out), the Γ point alone, Gaussian smearing of 0.01 eV and a dipole correction. Each gas is one molecule in a box, at the same cutoff. Structures were converged on r²SCAN+rVV10's own forces, to 0.03 eV/Å unless a doubt says otherwise, by our optimiser, in which a learned potential only chooses the next point. Each energy is then a single point with a search for lower electronic states, magnetic ones included. The values in HSE06-D3(BJ), rev-vdW-DF2 and RPBE are such single points on r²SCAN+rVV10's structures, and not those methods' own minima or saddles. RPBE has no dispersion term, so can put a state that dispersion binds, as it does a large adsorbed molecule, far too high.", "search": "Paths were searched with the potential PET-MAD (PET-MAD-S 1.6, learned from r²SCAN without spin), with D3(BJ) added. From 4 choices of reacting atoms it relaxed 288 poses with the bonds half made, tried to climb from 35 of them to saddles, and drove the bonds from 20 other starts, and found 14 paths, repeats included. A second learned potential made 186 further searches for saddles and relaxed 200 poses of the adsorbed gas. 2 of the lowest paths were then tried in DFT. The record gives one that runs downhill from the gas if there is one, and otherwise the lowest, preferring those without side reactions. A lower path, or another reaction altogether, may exist. Any barrier between the gas and the path's start wasn't searched for in DFT.", "clusters": "A value “on a cluster” is the slab's in HSE06-D3(BJ), plus the named method's less HSE06-D3(BJ)'s on C4H15Cl4O2SiTaZn, which is cut from each structure around the reacting atoms, with H on its 4 cut bonds. A gas is its own cluster. Those runs are our DFT code's, all-electron and scalar-relativistic, with the functionals in x2c-TZVPPall with added diffuse functions, and with no counterpoise correction. Whatever the cluster leaves out, such as most of a molecule's binding by dispersion, stays the hybrid's. As a test of the cut, the change from r²SCAN+rVV10 to HSE06-D3(BJ) in the reaction energy differs by 0.04 eV between cluster and slab, or 29% of that value.", "warnings": "The optimiser's points go through the program's interface for dynamics, which can warn of a trajectory's energy whenever the search jumps to an unrelated structure. A real change of electronic state at a given structure shows against its single point, and is then listed as a doubt."}, "known_errors": ["This sort of step hasn't been checked against measurements. Where 17 of our saddles' energies from the gas were set against experiments, mostly for small molecules on silicon and metals, r²SCAN+rVV10 was off by 0.38 eV on average (70% of their mean size), and too low in 16. On the same structures the error was 0.30 eV (55%) in rev-vdW-DF2, 0.28 eV (51%) in RPBE.", "In 97 random steps of this kind, searched with one potential, a second search with twice the tries found a path more than 0.1 eV lower, or one with no barrier, in 16, where barriers averaged 0.9 eV. Three slower ones hadn't ended, and neither search can find a mechanism that wasn't among its routes.", "On our structures, mostly of non-metals, VASP's single points repeated 133 of r²SCAN+rVV10's barriers to 0.008 eV on average (1% of their mean size), and 159 reaction energies to 0.012 eV (1%). A finer k-mesh moved such values by under 0.01 eV on average (under 1%), and by 0.17 eV at most.", "Energies are electronic ones, extrapolated to no smearing, with no zero-point, thermal or entropy terms and no spin–orbit coupling. They hold for this slab and coverage, and the slab's size wasn't varied for this case."], "reacting_bonds": {"site_and_mechanism": "through a ring of four atoms", "bonds_to_form": ["Ta112–C119", "Zn117–Cl114"], "bonds_to_break": ["C119–Zn117"], "bonds_free_to_break_or_stay": ["Ta112–Cl114"]}, "outcome": "No barrier was found along this path. DFT followed it downhill to the reacted state. It starts 0.04 eV below the reactants apart, with the gas's nearest atom 3.2 Å from one of the surface's. The gas can also stay whole, as the adsorbed complex, and the barrier from that is unknown. The path's largest rise is from the path's end to the products apart.", "values": [{"quantity": "barrier from the path's start to its end", "definition": "No saddle was found, in r²SCAN+rVV10. The other methods didn't test that.", "eV": {"r²SCAN+rVV10": 0.0}}, {"quantity": "largest rise", "definition": "Each method's own largest rise from one state to a later one, between the reactants and the products, among the states that it calculated, but for the adsorbed complex. In r²SCAN+rVV10 it's from the path's end to the products apart.", "eV": {"r²SCAN+rVV10": 0.9, "HSE06-D3(BJ)": 0.79, "rev-vdW-DF2": 0.62, "RPBE": 0.28, "ωB97M-V on a cluster": 0.83}, "agreement": "The slab's 3 methods with dispersion span 0.28 eV, or 31% of r²SCAN+rVV10's value."}, {"quantity": "adsorption energy", "definition": "The energy of the adsorbed complex less that of the reactants apart. It's negative where the gas binds, before it reacts. Only places near the reacting sites were searched.", "eV": {"r²SCAN+rVV10": -0.71, "HSE06-D3(BJ)": -0.71, "rev-vdW-DF2": -0.55, "RPBE": 0.59, "ωB97M-V on a cluster": -0.71}, "agreement": "The slab's 3 methods with dispersion agree on the sign, and span 0.16 eV, or 23% of r²SCAN+rVV10's value. RPBE, without dispersion, has the opposite sign to r²SCAN+rVV10."}, {"quantity": "reaction energy", "definition": "The energy of the products apart less that of the reactants apart. It's negative where the step releases energy. The surface after was relaxed from this path's end, and may not be in its lowest form.", "eV": {"r²SCAN+rVV10": -0.14, "HSE06-D3(BJ)": -0.32, "rev-vdW-DF2": -0.13, "RPBE": -0.43, "ωB97M-V on a cluster": -0.25}, "agreement": "The slab's 3 methods with dispersion agree on the sign, and span 0.19 eV, or 136% of r²SCAN+rVV10's value. RPBE, without dispersion, has the same sign as r²SCAN+rVV10."}, {"quantity": "reaction energy to the lowest product found", "definition": "The same equation's energy, to the lowest product of a separate search over sites and conformers, which a learned potential proposed and DFT relaxed. No path to that product was calculated. This case's series take this value. Its route or site, before it relaxed: through a ring of four atoms. In it Ta112 is bonded to O98, C119, Cl116, Cl115, Cl114 and O104; C119 is bonded to H124, H123, C118 and Ta112. It's the lower of the two in r²SCAN+rVV10, but in RPBE the product of the plain reaction energy lies lower.", "eV": {"r²SCAN+rVV10": -0.33, "HSE06-D3(BJ)": -0.41, "rev-vdW-DF2": -0.26, "RPBE": -0.25}, "agreement": "The slab's 3 methods with dispersion agree on the sign, and span 0.15 eV, or 45% of r²SCAN+rVV10's value. RPBE, without dispersion, has the same sign as r²SCAN+rVV10."}, {"quantity": "reaction energy before anything leaves", "definition": "The energy of the path's end less that of the reactants apart.", "eV": {"r²SCAN+rVV10": -1.04, "HSE06-D3(BJ)": -1.11, "rev-vdW-DF2": -0.75, "RPBE": 0.28, "ωB97M-V on a cluster": -1.08}, "agreement": "The slab's 3 methods with dispersion agree on the sign, and span 0.36 eV, or 35% of r²SCAN+rVV10's value. RPBE, without dispersion, has the opposite sign to r²SCAN+rVV10."}, {"quantity": "desorption energy of what leaves", "definition": "The energy of the products apart less that of the path's end. It includes the surface's relaxation afterwards, and no barrier to it was searched for.", "eV": {"r²SCAN+rVV10": 0.9, "HSE06-D3(BJ)": 0.79, "rev-vdW-DF2": 0.62, "RPBE": -0.7, "ωB97M-V on a cluster": 0.83}, "agreement": "The slab's 3 methods with dispersion agree on the sign, and span 0.28 eV, or 31% of r²SCAN+rVV10's value. RPBE, without dispersion, has the opposite sign to r²SCAN+rVV10."}], "states": {"about": "All of these are r²SCAN+rVV10's, unless a key names another method. An atom's number is its place in the cell, and a bonded neighbour is any atom within about 1.3 times the sum of the covalent radii, which at a saddle can be a mere contact. Energies count from the surface before the step, with any arriving gas far away. Stiff vibrations are the harmonic ones above 1300 cm⁻¹, of the atoms around the reacting bonds alone. A slab's gap and edges are those of the whole thin slab at its k-points, surface states and underside included, so they aren't the material's own. Where a molecule has no bound empty level, its LUMO is a state of its box. The dipole is the whole cell's, and is positive where its positive end is on top.", "in_order": [{"state": "the surface before the step", "is": "a minimum", "lengths_Å": {"Ta112–Cl114": 2.37}, "stiff_vibrations_per_cm": [3539], "bonded_neighbours_Å": {"Ta112": "O98 1.90, O104 2.34, Cl113 2.26, Cl116 2.33, Cl115 2.36, Cl114 2.37", "Cl114": "Ta112 2.37"}, "bader_charges_e": {"Ta112": 2.75, "Cl114": -0.59}, "gap_eV": {"r²SCAN+rVV10": 3.36, "HSE06-D3(BJ)": 4.29}, "band_edges_from_the_vacuum_eV": {"r²SCAN+rVV10": {"highest_filled": -7.96, "lowest_empty": -4.6}, "HSE06-D3(BJ)": {"highest_filled": -8.59, "lowest_empty": -4.3}}, "dipole_e_Å": -0.39}, {"state": "the arriving gas", "is": "a molecule of ZnC₄H₁₀", "lengths_Å": {"C119–Zn117": 1.93}, "bonded_neighbours_Å": {"Zn117": "C126 1.93, C119 1.93", "C119": "H124 1.10, H123 1.10, C118 1.53, Zn117 1.93"}, "bader_charges_e": {"Zn117": 0.78, "C119": -0.31}, "homo_lumo_gap_eV": {"r²SCAN+rVV10": 5.15, "HSE06-D3(BJ)": 5.59}}, {"state": "the adsorbed complex", "is": "a minimum off the path, the lowest that was found with the gas whole, which may lie at another site", "energy_eV": -0.71, "lengths_Å": {"C119–Zn117": 1.93, "Zn117–Cl114": 3.12, "Zn117–O107": 2.87}, "bonded_neighbours_Å": {"O107": "H111 0.96, Si84 1.63", "Cl114": "Ta112 2.36", "Zn117": "C119 1.93, C126 1.94", "C119": "H124 1.10, H123 1.10, C118 1.53, Zn117 1.93"}, "bader_charges_e": {"O107": -1.45, "Cl114": -0.59, "Zn117": 0.82, "C119": -0.3, "sum over the atoms from the gas": 0.02}, "gap_eV": {"r²SCAN+rVV10": 1.1, "HSE06-D3(BJ)": 1.89}, "dipole_e_Å": -0.4}, {"state": "the path's start", "is": "no minimum, but the point from which DFT's free relaxation began, as the potential's search placed it", "energy_eV": -0.04, "lengths_Å": {"Ta112–C119": 4.88, "Zn117–Cl114": 4.37, "C119–Zn117": 1.93, "Ta112–Cl114": 2.33}, "other_bonds_since_the_reactants": "O104–Ta112 parted"}, {"state": "the path's end", "is": "a minimum", "energy_eV": -1.04, "lengths_Å": {"Ta112–C119": 2.18, "Zn117–Cl114": 2.21, "C119–Zn117": 3.58, "Ta112–Cl114": 2.7}, "bonded_neighbours_Å": {"Ta112": "O98 1.90, C119 2.18, Cl115 2.30, Cl113 2.32, Cl116 2.42, Cl114 2.70", "Cl114": "Zn117 2.21, Ta112 2.70", "Zn117": "C126 1.93, Cl114 2.21, Cl116 2.66", "C119": "H124 1.09, H123 1.11, C118 1.52, Ta112 2.18"}, "bader_charges_e": {"Ta112": 2.64, "Cl114": -0.61, "Zn117": 0.95, "C119": -0.4}, "gap_eV": {"r²SCAN+rVV10": 2.47, "HSE06-D3(BJ)": 3.29}, "dipole_e_Å": 0.14, "other_bonds_since_the_reactants": "Cl116–Zn117 formed, and O104–Ta112 parted"}, {"state": "the surface after the step", "is": "a minimum", "lengths_Å": {"Ta112–C119": 2.14}, "bonded_neighbours_Å": {"Ta112": "O98 1.85, C119 2.14, Cl115 2.31, Cl116 2.33, Cl113 2.35", "C119": "H124 1.10, H123 1.10, C118 1.52, Ta112 2.14"}, "bader_charges_e": {"Ta112": 2.6, "C119": -0.42}, "gap_eV": {"r²SCAN+rVV10": 3.47, "HSE06-D3(BJ)": 4.4}, "band_edges_from_the_vacuum_eV": {"r²SCAN+rVV10": {"highest_filled": -7.42, "lowest_empty": -3.95}, "HSE06-D3(BJ)": {"highest_filled": -8.04, "lowest_empty": -3.63}}, "dipole_e_Å": -0.03, "other_bonds_since_the_reactants": "O104–Ta112 parted"}, {"state": "the leaving gas", "is": "a molecule of ZnC₂H₅Cl", "lengths_Å": {"Zn117–Cl114": 2.08}, "stiff_vibrations_per_cm": [1447, 3025, 3065], "bonded_neighbours_Å": {"Cl114": "Zn117 2.08", "Zn117": "C126 1.91, Cl114 2.08"}, "bader_charges_e": {"Cl114": -0.61, "Zn117": 0.89}, "homo_lumo_gap_eV": {"r²SCAN+rVV10": 6.1, "HSE06-D3(BJ)": 6.58}}]}, "structures": {"about": "Positions in Å of the reacting groups and the atoms that hold them, with the vacuum along +z. The slab is periodic in its plane, so two bonded atoms may be printed a cell apart. The minima and saddles are r²SCAN+rVV10's.", "the path's start": "O98 1.28 11.17 13.88; Ta112 1.13 10.93 15.70; Cl113 -0.67 11.98 16.62; Cl114 -0.13 9.00 15.43; Cl115 2.43 12.84 16.16; Cl116 2.71 9.70 16.79; Zn117 1.23 7.86 19.42; C118 2.03 9.76 21.48; C119 0.99 9.53 20.37; H120 1.83 10.68 22.03; H121 2.04 8.95 22.21; H122 3.04 9.84 21.07; H123 1.00 10.36 19.67; H124 -0.02 9.52 20.81; C125 2.37 6.04 17.39; C126 1.46 6.12 18.62; H127 3.37 6.42 17.60; H128 2.49 5.01 17.04; H129 1.98 6.63 16.56; H130 0.47 5.73 18.37; H131 1.84 5.46 19.41", "the path's end": "O98 1.20 11.15 13.90; Ta112 1.05 11.09 15.79; Cl113 -0.90 12.34 15.89; Cl114 -0.42 8.96 15.06; Cl115 2.47 12.78 16.43; Cl116 2.86 9.49 15.81; Zn117 1.16 7.47 15.51; C118 0.94 8.93 18.36; C119 0.47 10.21 17.70; H120 0.57 8.86 19.39; H121 0.53 8.05 17.84; H122 2.02 8.84 18.38; H123 0.85 11.09 18.27; H124 -0.62 10.28 17.76; C125 3.30 5.52 15.32; C126 2.09 5.92 16.16; H127 4.05 6.32 15.29; H128 3.78 4.62 15.72; H129 3.02 5.31 14.29; H130 1.37 5.10 16.23; H131 2.39 6.15 17.19"}, "run_times": ["search for the lowest product with the learned potential PET-MAD and D3(BJ), 2 runs (118 to 131 atoms): 297 to 645 s each on 16 vCPUs (AMD EPYC, Intel Xeon).", "first guesses at the step's saddles with the learned potential PET-MAD and D3(BJ), 2 runs (118 to 131 atoms): 343 to 623 s each on 16 vCPUs (AMD EPYC).", "relaxations with a learned potential, and not DFT, 3 runs (116 to 131 atoms): 31 to 34 s each on one shared H100.", "checks of the proposed structures with the learned potential PET-MAD and D3(BJ), 3 runs (118 to 131 atoms): 45 to 471 s each on 8 vCPUs (AMD EPYC, Intel Xeon).", "r²SCAN+rVV10 relaxation in our DFT code, with the learned potential PET-MAD choosing the steps, 15 runs (112 to 131 atoms): 32 to 416 s each on 16 vCPUs (AMD EPYC, Intel Xeon).", "r²SCAN+rVV10 single point in our DFT code, with a search for lower electronic states, 17 runs (112 to 131 atoms): 43 to 364 s each on 16 vCPUs (AMD EPYC, Intel Xeon).", "r²SCAN+rVV10 relaxation of a molecule in our DFT code, with the learned potential PET-MAD choosing the steps, 3 runs (6 to 15 atoms): 15 to 75 s each on 8 vCPUs (AMD EPYC, Intel Xeon).", "r²SCAN+rVV10 single point of a molecule in our DFT code, with a search for lower electronic states, 3 runs (6 to 15 atoms): 27 to 67 s each on 8 vCPUs (AMD EPYC, Intel Xeon).", "search for the step's paths with the learned potential PET-MAD and D3(BJ) (131 atoms): 7,602 s on 16 vCPUs (AMD EPYC).", "searches for saddles and their ends with a learned potential, and not DFT, 3 runs (131 atoms): 53 to 416 s each on one shared H100.", "turning groups about their bonds, with no energies: 4 s on 4 vCPUs (AMD EPYC).", "r²SCAN+rVV10 search for saddles and their ends in our DFT code, with the learned potential PET-MAD choosing the steps (131 atoms): 1,407 s on 16 vCPUs (AMD EPYC).", "rev-vdW-DF2 single point in our DFT code, with a search for lower electronic states, 2 runs (116 to 122 atoms): 69 to 157 s each on 16 vCPUs (Intel Xeon).", "RPBE single point in our DFT code, with a search for lower electronic states, 2 runs (116 to 122 atoms): 71 to 106 s each on 16 vCPUs (Intel Xeon).", "HSE06-D3(BJ) single point in our DFT code, with a search for lower electronic states, 2 runs (116 to 122 atoms): 14 to 15 s each on one H100.", "ωB97M-V single point in our DFT code, with a search for lower electronic states (122 atoms): 70 s on one H100.", "rev-vdW-DF2 single point of a molecule in our DFT code, with a search for lower electronic states, 2 runs (9 to 15 atoms): 21 to 64 s each on 8 vCPUs (AMD EPYC, Intel Xeon).", "RPBE single point of a molecule in our DFT code, with a search for lower electronic states, 2 runs (9 to 15 atoms): 12 to 39 s each on 8 vCPUs (AMD EPYC, Intel Xeon).", "HSE06-D3(BJ) single point of a molecule in our DFT code, with a search for lower electronic states, 2 runs (9 to 15 atoms): 31 to 92 s each on 8 vCPUs (AMD EPYC, Intel Xeon).", "rev-vdW-DF2 single points on 3 structures in our DFT code, with a search for lower electronic states (131 atoms): 229 s on 16 vCPUs (Intel Xeon).", "RPBE single points on 3 structures in our DFT code, with a search for lower electronic states (131 atoms): 333 s on 16 vCPUs (Intel Xeon).", "HSE06-D3(BJ) single points on 3 structures in our DFT code, with a search for lower electronic states (131 atoms): 57 s on one H100.", "r²SCAN+rVV10 force constants by finite differences in our DFT code, 4 runs (116 to 131 atoms): 439 to 2,381 s each on 16 vCPUs (AMD EPYC, Intel Xeon).", "r²SCAN+rVV10 force constants by finite differences in our DFT code, 2 runs (9 to 15 atoms): 366 to 392 s each on 8 vCPUs (AMD EPYC, Intel Xeon).", "single points of a molecule or a capped cluster in HSE06-D3(BJ), ωB97M-V, r²SCAN+rVV10, in a triple-zeta basis, in our DFT code, 6 runs (9 to 28 atoms): 13 to 87 s each on 8 vCPUs (AMD EPYC, Intel Xeon)."]}